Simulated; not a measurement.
{"formula": "SnSbBS4", "space_group": "P2_1", "property": "spontaneous polarisation and its reversal", "method": {"name": "r²SCAN+rVV10, by the Berry phase along a path from a relaxed non-polar structure, at 0 K", "program": "The DFT code, with our own scripts for that structure, the path, the branch and the barrier", "known_error": "In our tests on 22 ferroelectric phases, the polarisation at 0 K was typically 28% from the one measured at finite temperature and usually too high, by half or more in all five with barriers under 5 meV per atom. At worst it was 6.6 times the measured one in SrBi₂Ta₂O₉ and 3.5 times in Sn₂P₂S₆, or 1.9 and 2.3 times other published values, which we took up only after seeing those misses. No measurement tests the barrier or the field."}, "notes": ["The polarisation is the change from the reference, a non-polar structure halfway to the reversed crystal, on the one branch that the Berry phase follows over 6 points of a path from there to the crystal, which are interpolated and not relaxed. It is the charge that this route carries, and one that moves other atoms, or turns whole molecules, can give another size or the opposite sign.", "The reference was relaxed with its symmetry held, and is given with its own axes, origin and order of sites.", "The shifts of the crystal's sites run from the reference to the crystal, and are measured from the mean of the S atoms.", "The reference is the top of the path. Another route could be easier.", "The ideal field comes from the path's steepest slope of the energy against the polarisation, with the whole crystal turning over at once. Real crystals switch at far lower fields, by moving the walls between domains, if they don't break down first.", "Of six far references that were found, DFT was given only the two that a learned potential, PET-OMat, chose after relaxing each itself. No value here is the potential's.", "Where a cation has a lone pair, as Pb, Bi and Sn can, r²SCAN can greatly overstate the polar distortion, as it did in PbTiO₃ and Sn₂P₂S₆.", "The values leave out spin–orbit coupling.", "The remaining notes are on the crystal's structure and ground state.", "The gap in r²SCAN+rVV10 is typically 20 to 30% too narrow, by our tests."], "caution": "Some of these results are doubtful; see the notes after them.", "values": {"spontaneous_polarisation_μC_per_cm2": 19.1, "switching_barrier_upper_bound_meV_per_atom": 12.4, "polar_well_depth_upper_bound_meV_per_atom": 12.4, "ideal_switching_field_upper_bound_MV_per_cm": 7.0, "its_components_along_the_axes_μC_per_cm2": {"b": 19.1}, "quanta_between_branches_μC_per_cm2": {"b": 30.4}, "shifts_along_the_polarisation_Å": {"Sn": 0.49, "Sb": 0.05, "B": 0.03, "S1": 0.0, "S2": -0.06, "S3": 0.04, "S4": 0.02}, "reference_band_gap_eV": 1.81, "reference_energy_above_the_crystal_meV_per_atom": 12.4, "reference_structure": {"space_group": "P2_1/m", "cell": {"a": 5.989, "b": 6.162, "c": 9.246, "beta": 108.29}, "sites": [["Sn", "2e", 0.2233, 0.25, 0.4399], ["Sb", "2e", 0.1953, 0.25, 0.8376], ["B", "2e", 0.659, 0.25, 0.1995], ["S", "2e", 0.9033, 0.25, 0.5789], ["S", "2e", 0.9369, 0.25, 0.1604], ["S", "4f", 0.4908, 0.502, 0.7855]]}}, "structure": {"cell": {"a": 5.976, "b": 6.22, "c": 9.264, "beta": 108.03}, "sites": [["Sn", "2a", 0.2311, 0, 0.4376], ["Sb", "2a", 0.1975, 0.9277, 0.8389], ["B", "2a", 0.3386, 0.4254, 0.8007], ["S", "2a", 0.0586, 0.4209, 0.8367], ["S", "2a", 0.0884, 0.411, 0.4205], ["S", "2a", 0.4872, 0.1786, 0.7814], ["S", "2a", 0.4945, 0.6712, 0.7931]], "relaxed_in": "r²SCAN+rVV10", "starting_structure": "a guess, made by putting other elements into another crystal's structure, and relaxing or resizing it with learned potentials"}, "ground_state": {"method": "r²SCAN+rVV10", "program": "dft", "energy_above_hull_meV_per_atom": 0, "magnetic_order": "none"}, "notes_on_the_results": {"notes": ["The path has a gap at every point that was calculated.", "The search went on to far references, which take a large shear, or a shift of over 1.2 Å for some atom or 0.56 Å as a root mean square. Their paths' values are printed only for comparison, since a real crystal may well not switch by so long a route.", "A far one, in space group P2_12_12, lies 244 meV per atom above the crystal. Its unrelaxed path's barrier is 292 meV per atom, and it carries 41.7 μC/cm².", "A far one, in space group P2_12_12, lies 244 meV per atom above the crystal. Its unrelaxed path's barrier is 354 meV per atom, and it carries 80.0 μC/cm²."]}, "run_times": {"this_property": ["r²SCAN+rVV10 relaxation, 8 runs (14 atoms): from 12 s (120 k-points, 2 steps) to 31 s (36 k-points, 14 steps) on 16 vCPUs (AMD EPYC), summing to 2.4 min.", "r²SCAN+rVV10 single point with band energies, 4 runs (14 atoms): from 8 s (30 k-points, bands at 34 k-points) to 19 s (24 k-points, bands at 53 k-points) on 16 vCPUs (AMD EPYC), summing to 51 s.", "r²SCAN+rVV10 single point with band energies, 3 runs (14 atoms): from 12 s (30 k-points, bands at 9 k-points) to 20 s (24 k-points, bands at 12 k-points) on 4 vCPUs (AMD EPYC), summing to 51 s.", "r²SCAN+rVV10 single point with Berry-phase polarisation, 26 runs (14 atoms): from 37 s (144 k-points) to 2.3 min (210 k-points) on 16 vCPUs, summing to 28 min.", "The learned potential PET-OMat, screening of polarisation-switching paths (14 atoms, 6 paths): 37 s on 4 vCPUs (Intel Xeon).", "Together these used 8.5 vCPU-hours."]}}